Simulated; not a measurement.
{"formula": "Rb2FeCrF6", "space_group": "I4/mmm", "property": "Bader charges", "method": {"name": "r²SCAN+U (U = 2.5 eV on Fe and 1 eV on Cr), with Bader's analysis of the density", "program": "our DFT code", "known_error": "In our tests on over 100 crystals, our DFT code's and VASP's mean charges of an element differed by 0.01 e in the median, and by about 0.3 e at most, in perchlorates, where our DFT code's match a calculation with all the electrons."}, "notes": ["A Bader charge is not an oxidation state: in a salt it's usually smaller, and in an alloy it also counts how the atoms share the space.", "Our own script averages the atoms' charges, and gives any maximum of the density on a bond between two like atoms of a non-metal or metalloid to those atoms.", "The remaining notes are on the crystal's structure and ground state.", "In our tests on five chlorides and bromides, the gap in r²SCAN with a U was up to 1.5 eV too narrow. We have tested no fluoride, whose gap may be several eV too narrow.", "r²SCAN+U can choose the wrong magnetic order, or give one to a crystal that really has none."], "caution": "The crystal's structure or ground state is in some doubt; see the notes after the results.", "values": {"mean_charges_e": {"Rb": 0.9, "Fe": 1.59, "Cr": 1.58, "F": -0.83}, "mean_basin_volumes_Å3": {"Rb": 23.1, "Fe": 9.5, "Cr": 10.5, "F": 14.1}}, "structure": {"cell": {"a": 5.853, "c": 8.81}, "sites": [["Rb", "4d", 0, 0.5, 0.25], ["Fe", "2a", 0, 0, 0], ["Cr", "2b", 0, 0, 0.5], ["F", "4e", 0, 0, 0.2232], ["F", "8h", 0.2595, 0.2595, 0]], "relaxed_in": "r²SCAN+U (U = 2.5 eV on Fe and 1 eV on Cr)", "starting_structure": "a calculated one from the Alexandria database"}, "ground_state": {"method": "r²SCAN+U", "program": "our DFT code", "energy_above_hull_meV_per_atom": 49, "magnetic_order": "antiferromagnetic"}, "notes_on_the_results": {"notes": ["The remaining notes are on the crystal's structure and ground state.", "The lowest calculated mixture of competing phases rests on the fitted energy of Fe, with which that metal's compounds are usually off by 0.1 eV for each of its atoms, and seldom by over 0.3. Alloys and other metal-rich compounds of Fe are left out in r²SCAN+U, and one of them might lower the mixture."]}, "run_times": {"this_property": ["Our DFT code, r²SCAN+U single point with Bader charges (20 atoms, 150 k-points, spin-polarised): 1.7 min on 16 vCPUs (Intel Xeon)."]}}